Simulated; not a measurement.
{"formula": "Cs3VBr6", "space_group": "R-3c", "property": "band gap", "method": {"name": "HSE06, without phonons or spin–orbit coupling", "program": "dft", "known_error": "In our tests on 44 magnetic insulators of 3d metals, HSE06 missed the measured gap, mostly an edge of absorption, by 0.7 eV on average, and was usually too wide."}, "notes": ["The least direct gap is taken within one spin.", "Excitations within a partly filled d shell can absorb light far below this gap.", "Coordinates of k are in the reciprocal axes of the conventional cell.", "The remaining notes are on the crystal's structure and ground state.", "r²SCAN+U+rVV10 can choose the wrong magnetic order, or give one to a crystal that really has none."], "caution": "The crystal's structure or ground state is in some doubt; see the notes after the results.", "values": {"band_gap_eV": 2.86, "gap_type": "indirect", "valence_top_at": "zone-boundary point k = (0, 0.5, 1)", "conduction_bottom_at": "Γ", "least_direct_gap_eV": 2.89, "least_direct_gap_at": "zone-boundary point k = (0, 0.5, 1)", "sizes_of_the_largest_moments_within_atomic_spheres_μB": {"V": 1.85}}, "structure": {"cell": {"a": 13.136, "c": 16.149}, "sites": [["Cs", "18e", 0.356, 0, 0.25], ["V", "6b", 0, 0, 0], ["Br", "36f", 0.0137, 0.1653, 0.4068]], "relaxed_in": "r²SCAN+U+rVV10 (U = 1 eV on V)", "starting_structure": "a calculated one from the Alexandria database"}, "ground_state": {"method": "r²SCAN+U+rVV10", "program": "dft", "energy_above_hull_meV_per_atom": 40, "band_gap_eV": 1.55, "magnetic_order": "ferromagnetic", "kind_of_order_is_decided_in_this_method": false}, "notes_on_the_results": {"notes": ["Both edges belong to the majority spin.", "The remaining notes are on the crystal's structure and ground state.", "The magnetic order is undecided, since the lowest states are too close to rank with confidence. The spins lie 8.0 Å or more apart and hardly couple, so they would be paramagnetic at all but the lowest temperatures."]}, "run_times": {"this_property": ["HSE06 single point with band energies (20 atoms, 3×3×3 k-mesh, bands at 4 k-points, spin-polarised): 1.8 min on 32 vCPUs (Intel Xeon)."]}}